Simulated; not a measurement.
{"formula": "MgRh5", "space_group": "Cm", "property": "relaxed structure and formation energy", "method": {"name": "r²SCAN", "program": "dft", "known_error": "On alloys and other crystals with few anions or none in our tests, it missed measured formation enthalpies by 0.05 eV per atom and volumes by 1.5% on average. Its competing phases and elements may have used any of our builds. Put on one zero, their energies agreed within 0.13 meV per atom in nine of ten, but about one magnetic run in fifty ended in another state."}, "notes": ["A learned potential took the relaxation's first steps, and DFT finished it. No distortion of lower symmetry was looked for, except any that an order of spins or orbitals brings, so the crystal may be unstable against one.", "The hull is built from a list of measured and predicted phases of these elements, in the same method. Most of those were relaxed by a learned potential and then loosely by DFT, which in a few left the potential's cell as it was.", "In our tests the cohesive energies of 22 transition metals missed by 0.4 eV per atom on average, and a compound carries its elements' errors in proportion.", "The states at the Fermi level are averaged over about 0.1 eV.", "A label such as Rh1 counts that element's sites, in the structure's order.", "The formation energy is relative to hcp Mg and fcc Rh.", "Our list of phases has no other structure of this formula, so none was compared.", "The relaxed crystal is itself among the listed phases, one from the Materials Project."], "caution": "Some of these results are doubtful; see the notes after them.", "values": {"formation_energy_eV_per_atom": -0.123, "energy_above_hull_meV_per_atom": 67, "cohesive_energy_eV_per_atom": 4.94, "band_gap_eV": 0.0, "states_at_fermi_level_per_eV_per_atom": 1.17, "unenhanced_sommerfeld_coefficient_mJ_per_K2_per_mol_of_atoms": 2.75, "density_g_per_cm3": 10.61, "volume_Å3_per_atom": 14.06, "magnetic_order": "ferromagnetic", "kind_of_order_is_decided_in_this_method": false, "net_moment_μB_per_formula_unit": 0.63, "dimensions_of_bonding": 3, "is_polar": true, "nearest_neighbours_Å": {"Mg–Rh": 2.62, "Rh–Rh": 2.62}, "neighbours": {"Mg": "10 Rh at 2.62 to 2.77 Å and 2 Mg at 2.73 Å [anticuboctahedron]", "Rh1": "11 Rh at 2.62 to 2.79 Å and 1 Mg at 2.73 Å [anticuboctahedron]", "Rh2": "10 Rh at 2.62 to 2.74 Å and 2 Mg at 2.76 Å [anticuboctahedron]", "Rh3": "10 Rh at 2.64 to 2.73 Å and 2 Mg at 2.77 Å [anticuboctahedron]", "Rh4": "10 Rh at 2.64 to 2.74 Å and 2 Mg at 2.71 Å [anticuboctahedron]", "Rh5": "3 Mg (1 at 2.62 and 2 at 2.69 Å) and 9 Rh (4 at 2.69, 3 at 2.73 and 2 at 2.79 Å) [anticuboctahedron]"}, "lowest_mixture_of_other_formulas": [{"formula": "MgRh7", "space_group": "Fm-3m", "share_of_atoms": 0.667, "formation_energy_eV_per_atom": -0.15, "structure_is_from": "Alexandria"}, {"formula": "MgRh3", "space_group": "Imm2", "share_of_atoms": 0.333, "formation_energy_eV_per_atom": -0.267, "structure_is_from": "the Materials Project"}], "energy_above_that_mixture_meV_per_atom": 67}, "structure": {"cell": {"a": 9.786, "b": 2.728, "c": 6.528, "beta": 104.54}, "sites": [["Mg", "2a", 0, 0, 0], ["Rh", "2a", 0.0533, 0, 0.6098], ["Rh", "2a", 0.328, 0, 0.6659], ["Rh", "2a", 0.3808, 0, 0.2823], ["Rh", "2a", 0.6605, 0, 0.3331], ["Rh", "2a", 0.726, 0, 0.9498]], "relaxed_in": "r²SCAN", "before_relaxation": {"source": "a calculated one from the Materials Project", "space_group": "Cm", "cell": {"a": 9.797, "b": 2.733, "c": 6.528, "beta": 104.52}, "sites": [["Mg", "2a", 0, 0, 0], ["Rh", "2a", 0.0524, 0, 0.6078], ["Rh", "2a", 0.3277, 0, 0.6656], ["Rh", "2a", 0.3797, 0, 0.28], ["Rh", "2a", 0.6605, 0, 0.3336], ["Rh", "2a", 0.7252, 0, 0.9481]]}}, "notes_on_the_results": {"notes": ["The magnetic order is undecided, since the lowest states are too close to rank with confidence. DFT often gives a metal weak moments that the real one lacks, so this one's may not be real."]}, "run_times": {"relaxation_and_ground_state": ["The learned potential PET-MAD, first guess at the structure, which DFT may not use (6 atoms): 16 s on 4 vCPUs (Intel Xeon).", "r²SCAN single point, 6 runs (6 atoms): from 8 s (432 k-points, light settings) to 32 s (1,152 k-points) on 4 vCPUs (AMD EPYC), summing to 2.2 min.", "r²SCAN single point, 8 runs (spin-polarised): from 17 s (12 atoms, 216 k-points, light settings) to 65 s (12 atoms, 576 k-points) on 16 vCPUs (AMD EPYC), summing to 4.3 min.", "r²SCAN relaxation, 4 runs: from 19 s (6 atoms, 1,152 k-points, 5 steps) to 67 s (12 atoms, 576 k-points, spin-polarised, 4 steps) on 16 vCPUs (AMD EPYC), summing to 3.0 min.", "r²SCAN single point with band energies (6 atoms, 1,152 k-points, bands at 776 k-points, spin-polarised): 37 s on 16 vCPUs (AMD EPYC).", "Together these used 2.3 vCPU-hours."]}}